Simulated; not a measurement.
{"formula": "CsSbClF3", "space_group": "I-42m", "property": "elastic stiffness", "method": {"name": "r²SCAN, from the stresses under strains of about 1% with the atoms relaxed, at 0 K", "program": "dft", "known_error": "In our tests of r²SCAN on semiconductors and insulators without moments, the bulk modulus was typically 6% from the measured one (167 crystals), and the shear modulus 4%, mostly too high (57)."}, "notes": ["The constants are the independent ones, in Voigt's notation, with x along a and y in the plane of a and b.", "The first three moduli are a polycrystal's, as Hill's means of Reuss's and Voigt's bounds, and they give the sound speeds and the Debye temperature. The hydrostatic bulk modulus is a single crystal's, in the limit of zero pressure. The minimum conductivity is Cahill's estimate of what vibrations alone would carry in the same solid fully disordered, at high temperature, and isn't the crystal's.", "An elastically stable crystal can still have unstable vibrations.", "The values leave out spin–orbit coupling.", "The remaining notes are on the crystal's structure and ground state.", "The gap of a halide in r²SCAN is typically 25 to 35% too narrow, by our tests.", "With spin–orbit coupling a gap in r²SCAN is usually too narrow, so it needn't be nearer the real one than the gap without."], "structure": {"cell": {"a": 9.898, "c": 11.705}, "sites": [["Cs", "4d", 0, 0.5, 0.25], ["Cs", "4e", 0, 0, 0.1964], ["Sb", "8i", 0.2105, 0.2105, 0.459], ["Cl", "8f", 0.2912, 0, 0], ["F", "8i", 0.2209, 0.2209, 0.8148], ["F", "16j", 0.0316, 0.2243, 0.3829]], "relaxed_in": "r²SCAN", "starting_structure": "a measured one from the Crystallography Open Database"}, "values": {"bulk_modulus_GPa": 15.6, "shear_modulus_GPa": 7.8, "young_modulus_GPa": 20.0, "poisson_ratio": 0.29, "elastically_stable": true, "elastic_constants_GPa": {"C11": 32.3, "C12": 5.3, "C13": 11.1, "C33": 21.6, "C44": 7.3, "C66": 6.3}, "density_g_per_cm3": 4.02, "hydrostatic_bulk_modulus_GPa": 15.6, "bulk_modulus_bounds_GPa": [15.6, 15.7], "shear_modulus_bounds_GPa": [7.4, 8.1], "universal_anisotropy_index": 0.46, "bulk_over_shear_modulus": 2.01, "young_moduli_along_x_y_z_GPa": [26.6, 26.6, 15.0], "linear_compressibilities_along_x_y_z_per_TPa": [18.6, 18.6, 27.2], "longitudinal_sound_speed_km_per_s": 2.54, "transverse_sound_speed_km_per_s": 1.39, "mean_sound_speed_km_per_s": 1.55, "debye_temperature_K": 160, "minimum_lattice_thermal_conductivity_W_per_m_K": 0.36}, "measured": ["Measured: density 3.98 g/cm³ (single crystal)."], "ground_state": {"method": "r²SCAN", "program": "dft", "energy_above_hull_meV_per_atom": 0, "magnetic_order": "none"}, "run_times": {"this_property": ["r²SCAN relaxation in a fixed cell for the elastic constants, 5 runs (24 atoms, 45 k-points): from 15 s (3 steps) to 58 s (8 steps) on 16 vCPUs (AMD EPYC), summing to 3.1 min."]}}